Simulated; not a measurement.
{"formula": "Pd3Ga7", "space_group": "Im-3m", "property": "surface energy and work function", "of": {"face": "(1 0 0)", "terminations": ["2 Ga (out of PdGa4), with 2 Ga at 0.76 Å beneath it as cut", "PdGa2 (out of PdGa4), with Pd4Ga4 at 1.42 Å beneath it as cut"]}, "method": {"name": "r²SCAN on a slab", "program": "dft", "known_error": "In our r²SCAN tests, work functions were 0.2 eV too low on average and up to 0.7 (37 faces of 16 crystals), and five elements' mean surface energies within 21% of measurement; compounds' are untested."}, "notes": ["The surface stress is rough: in our test on one face of a metal, it went from 0.8 to 1.9 N/m with the mesh and the thickness.", "The cut shares one plane's atoms unevenly between the two sides, and a face that ends in a whole plane can have very different values.", "The cut breaks 18.2 Pd–Ga (2.58 to 2.59 Å) and 13.0 Ga–Ga (2.62 to 3.10 Å) bonds per nm², for the two new faces together.", "The slab's two sides differ, so its energy and stress are their means, and any pair of numbers is in the order of the terminations.", "The slab is bare and stoichiometric. A learned potential (PET-OMat) chose its cut and starting positions, from which r²SCAN relaxed it, with its middle held. A reconstruction may have been missed, and no other thickness was tried."], "caution": "Some of these results are doubtful; see the notes after them.", "values": {"mean_surface_energy_J_per_m2": 1.24, "work_function_eV": [4.37, 4.26], "mean_tensile_surface_stress_averaged_over_directions_N_per_m": 0.5, "outer_atoms_move_out_from_slab_middle_A": [{"Ga": -0.47}, {"Pd": -0.14, "Ga": -0.22}]}, "structure": {"cell": {"a": 8.78}, "sites": [["Pd", "12e", 0.3437, 0, 0], ["Ga", "12d", 0.25, 0, 0.5], ["Ga", "16f", 0.1638, 0.1638, 0.1638]], "relaxed_in": "r²SCAN", "starting_structure": "a calculated one from the Materials Project", "slab": {"atoms": 60, "thickness_A": 13.2, "surface_cell": {"a": 8.78, "b": 8.78, "gamma": 90.0}}}, "ground_state": {"method": "r²SCAN", "program": "dft", "energy_above_hull_meV_per_atom": 0, "magnetic_order": "none"}, "notes_on_the_results": {"notes": ["Relaxing forms new Ga–Ga bonds of 2.55 Å in place of severed ones.", "It moves Ga atoms by up to 1.4 Å, so the values are of a face that has rearranged, and may no longer end as it was cut.", "Another cut of this face gives 1.19 J/m², as the mean of its two sides.", "Another cut of this face gives 1.08 J/m²."]}, "run_times": {"this_property": ["The learned potential PET-OMat, first guess at the structure, which DFT may not use (20 atoms): 9 s on 4 vCPUs (AMD EPYC).", "The learned potential PET-OMat, screening and relaxations of candidate slabs, 3 runs (at most 112 atoms): from 71 s (1 face) to 6.4 min (7 faces) on 16 vCPUs (AMD EPYC), summing to 9.7 min.", "r²SCAN relaxation in a fixed cell, 6 runs (cell with vacuum): from 47 s (40 atoms, 25 k-points, 5 steps) to 5.7 min (60 atoms, 25 k-points, 10 steps) on 16 vCPUs (AMD EPYC), summing to 15 min.", "r²SCAN single point, 9 runs: from 49 s (20 atoms, 704 k-points) to 4.2 min (60 atoms, 49 k-points, cell with vacuum) on 16 vCPUs (AMD EPYC), summing to 17 min.", "Together these used 11 vCPU-hours.", "These runs were for 6 cuts of its faces together."]}}